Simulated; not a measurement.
{"formula": "Cs3Al2Sb3", "space_group": "P2_1/m", "property": "point defect", "of": {"defect": "Sn on Sb's site", "site": ["Sb", "2e", 0.3171, 0.25, 0.4629]}, "method": {"name": "r²SCAN+rVV10 supercell at one k-point, searched from several starting structures in PBEsol, corrected for its size, and set against HSE06's band edges", "program": "VASP 6.6.1, with our DFT code for the band edges and the permittivity, and pydefect 0.10.1 for the correction", "known_error": "Twenty-four acceptors' levels were 0.26 eV from measured ones on average, and mostly too deep, and localised holes were up to 0.8 eV too deep; formation energies were 0.5 eV off for Schottky and Frenkel pairs, nearly all in halides, and a like calculation of neutral oxygen vacancies was 0.8 eV off."}, "notes": ["The remaining notes are on the crystal's structure and ground state.", "Without spin–orbit coupling, a narrow gap in r²SCAN+rVV10 of a compound of Sb, Te, Hg or Tl can be too wide as well as too narrow."], "caution": "Some of these results are doubtful; see the notes after them.", "structure": {"cell": {"a": 8.562, "b": 6.374, "c": 11.609, "beta": 109.52}, "sites": [["Cs", "2e", 0.0352, 0.25, 0.1455], ["Cs", "2e", 0.3499, 0.25, 0.9416], ["Cs", "2e", 0.9632, 0.25, 0.5973], ["Al", "4f", 0.4886, 0.4992, 0.3476], ["Sb", "2e", 0.3171, 0.25, 0.4629], ["Sb", "2e", 0.6812, 0.25, 0.2682], ["Sb", "2e", 0.718, 0.25, 0.8219]], "relaxed_in": "r²SCAN+rVV10", "starting_structure": "a guess, made by putting other elements into another crystal's structure, and relaxing or resizing it with learned potentials"}, "values": {"host_band_gap_eV": 1.26, "stable_charges": [1, 0, -1], "transition_levels": [{"charges": "+1/0", "above_valence_band_eV": 0.36, "below_conduction_band_eV": 0.9}, {"charges": "0/-1", "above_valence_band_eV": 0.5, "below_conduction_band_eV": 0.76, "kind": "hole localised at the defect"}], "formation_energy_with_fermi_level_at_valence_band_top_eV": {"+1": 0.34, "0": 0.71, "-1": 1.2}, "formation_energy_with_fermi_level_in_mid_gap_eV": 0.57, "growth_for_these_energies": {"favours_the_defect": "most", "chemical_potentials_from_elements_at_0_K_eV": {"Sn": -0.11, "Sb": -0.75}, "in_equilibrium_with": ["elemental Al", "solid CsSn from the Materials Project"]}, "unpaired_electrons": {"+1": 0, "0": 1, "-1": 0}}, "ground_state": {"method": "r²SCAN+rVV10", "program": "our DFT code", "energy_above_hull_meV_per_atom": 0, "magnetic_order": "none"}, "notes_on_the_results": {"notes": ["Charges from +1 to −1 were calculated, in a supercell of 48 atoms whose images lie 10.7 Å apart. There, at one mean-value k-point, away from Γ, VASP relaxed ten defect structures with PBEsol, and then, with r²SCAN+rVV10, the best at each charge that the defect held. A relaxation stops, often at its first step in the second functional, once it is predicted to gain under 4 meV more in the first or 8 meV in the second, and that gain is counted. One that runs out of steps may have up to 50 meV left. The size correction (after Kumagai and Oba) uses a static permittivity of 9.7 to 15.3 by axis. Of three sites it is on the one that is lowest at a charge of −1, by 0.25 and 0.29 eV in PBEsol. Its other charges were started only there, and on another site its levels may differ.", "Aligned by the mean electrostatic potential, HSE06's valence-band top lies 0.21 eV below r²SCAN+rVV10's, and its conduction-band bottom 0.07 eV above r²SCAN+rVV10's, whose gap is 0.98 eV with the supercell's settings. These values leave out spin–orbit coupling, which narrows the ground state's gap by 0.02 eV. Unless it is said below, a deep level stays put while those edges move, so its depth changes by that edge's shift.", "At the level (0/−1) the hole is localised on a single Sn (one with 4 Al and 4 Cs neighbours). Its energy is taken from the orbital that it empties, in the distorted cell with that orbital filled, since r²SCAN would spread it out, and moves with the valence-band top from r²SCAN to HSE06. In our tests holes that spread this far over their neighbours came out 0.2 to 0.3 eV too deep in a cell of the usual size.", "At a charge of −1, it has 4 Al at 2.77 Å and 4 Cs at 3.61 to 3.82 Å, where Sb had 4 Al at 2.78 Å and 4 Cs at 3.67 to 3.91 Å. At a charge of +1, it has 4 Al at 2.77 to 2.86 Å, 1 Sb at 3.24 Å and 3 Cs at 3.80 to 3.98 Å, where Sb had 4 Al at 2.78 Å and 3 Cs at 3.67 to 3.91 Å, and lies 0.5 Å off the site. At a charge of 0 the defect has the localised hole. 37% of its orbital is on one Sn, with 28% in all on three Sb, up to 4.4 Å away. The Sn's 4 bonds to Al, of 2.77 Å, lengthen by 0.03 Å, and its 4 bonds to Cs, of 3.61 to 3.82 Å, lengthen by between 0.04 and 0.17 Å.", "The following capture's numbers are only for information, and aren't settled, since the carrier is loosely trapped, and in GaN such a one's emission came out 0.8 eV too low. At a charge of 0 the defect can capture an electron from the conduction-band bottom, which frees 0.76 eV. The atoms then move, by 5.6 amu^½ Å in mass-weighted distance, and give 0.29 eV to phonons, so the emission peaks at 0.47 eV. Of that relaxation, 0.07 eV is the correction for the cell's size, mostly for the ions' polarisation beyond it. The motion and its forces are only those within the cell. By the forces that set off that motion, the phonons' mean energy is 20 meV, and so the Huang–Rhys factor is 14. That makes the band 0.18 eV wide at half its height in the cold, and 0.30 eV at 300 K. The two states' parabolas cross 0.19 eV up, which is the classical barrier to capture without light. Any error in HSE06's gap passes into these energies.", "With the Fermi level less than 0.05 eV below the conduction-band bottom its energy is below zero, so it would form until it had pushed the Fermi level back.", "The charge 0 is stable by only 0.07 eV, which is within this method's error, so it may not be stable at all. Only the nearest neighbours are listed, so longer bonds may be left out."]}, "run_times": {"this_property": ["Our DFT code, r²SCAN single point (16 atoms, 18 k-points): 5 s on 4 vCPUs (AMD EPYC).", "Our DFT code, r²SCAN single point (16 atoms, 72 k-points): 6 s on 16 vCPUs (AMD EPYC).", "Our DFT code, r²SCAN single point with band energies, 2 runs (16 atoms, 18 k-points): 6 s (bands at 27 k-points) and 8 s (bands at 56 k-points) on 16 vCPUs (AMD EPYC).", "Our DFT code, r²SCAN single point with band energies (16 atoms, 36 k-points, bands at 4 k-points): 10 s on 4 vCPUs (AMD EPYC).", "Our DFT code, HSE06 single point with band energies (16 atoms, 24 k-points, bands at 4 k-points): 1.8 min on 32 vCPUs (AMD EPYC).", "Our DFT code, r²SCAN DFPT Γ-point phonons, permittivity and Born charges with their ground state (16 atoms, 36 k-points, further k-points of its own for the field's response): 71 s on 16 vCPUs (AMD EPYC).", "pydefect, finite-size charge corrections, 17 runs: 1 to 3 s each on 4 vCPUs (AMD EPYC), summing to 34 s.", "Its runs, timed or not, include those on the perfect crystal, and any on an element, but not those behind its hull of competing phases."]}}